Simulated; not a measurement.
{"material": "amorphous Nb₂O₅", "defect": "interstitial Li", "method": "These results are calculated by density functional theory, in the hybrid HSE06 unless a key names another functional. The film is modelled by 6 periodic cells, with no surface, which were chosen from 8 for a low energy and a wide gap. First the learned potential PET-MAD-S 1.6 quenched them from the melt at about 60 K/ps, with springs to keep hot anions from pairing. r²SCAN then aged each by keeping whichever of over 100 local disturbances lowered it, and r²SCAN+rVV10 relaxed it to zero stress. Plain r²SCAN then relaxed its atoms once more. Each site is a random hollow of a cell. The film only relaxes about the defect, and isn't melted or annealed with it, so an impurity that was there during growth may be bonded otherwise. The search can move the defect by a bond or more, and to another place at each charge. Our plane-wave PAW DFT code relaxed each charge at fixed volume and spin, first in r²SCAN (500 eV) from distorted starts and from the neighbouring charges' structures, and then in HSE06 (450 eV) from the best of those, at Γ. Spin–orbit coupling and zero-point motion are left out. Charged cells have Kumagai and Oba's correction, and vertical levels that of Gake et al., both in our own code, with the film's dielectric constants from perturbation theory in r²SCAN, at Γ in one to three of its cells.", "known_error": "In our tests, mostly on vacancies, H and main-group guests in oxides and nitrides, a site's thermodynamic level in HSE06 moved by 0.05 eV in VASP at the same structures (root mean square), by 0.2 in a cell four times as large, and by 0.2 with 60% more starts, which moved a mean of six sites by 0.1. Most hardly moved, and a few by 1 eV or more. Those starts moved HSE06's vertical levels by 0.4 eV, and formation energies in both HSE06 and r²SCAN by 0.2, apart from two sites in Si₃N₄. Where we compared them, HSE06's gaps of such cells lay from about 1.5 eV under measured ones (SiO₂ and AlN) to about 1 over (Nb₂O₅), so whether a level near an edge is in a real film's gap isn't settled.", "check_against_measurements": "In HSE06, eleven vertical levels in amorphous oxides were 0.9 eV from measured absorption, photoemission and detrapping energies (root mean square), which misses our bar of 0.6, though an absorption also has the attraction that these leave out. The error in a change was 1.2 eV, against 2.1 for predicting none. HSE06's thermodynamic levels in two silicate glasses failed against redox potentials in melts: under 80% of pairs were in order, and changes were worse than predicting none. A melt compensates each charge and these cells don't, and the errors follow the defect's charge, by about 1 eV for each unit.", "warnings": ["Some of these results are doubtful; see the notes after them."], "definitions": "A level is the Fermi level at which two relaxed charges are equal in energy, whatever barrier lies between them. A vertical level keeps the atoms of its first charge, and has no attraction between electron and hole. Each method's edges are its own highest filled and lowest empty levels of the same cell with nothing added. They can be tail states, and they and the film's own traps can lie on the miscoordinated atoms that a fast quench leaves. U is the level at which a charge gains an electron less that at which it loses one. It is given only at sites where every carrier is on or beside the defect, and the spin on the Li changes in both steps with no bond between anions made or broken, so its mean needn't be the difference of the mean levels. A carrier counts as spread if under about half of it lies in a sphere of 15 atoms' volume. So small a cell can't hold a shallow, hydrogen-like state. A state with no unpaired electron is spin-restricted. Each method has its own state of each charge, which is the lowest that it found, except that one with a spread carrier has to be 0.7 eV lower to count, and one with a carrier trapped elsewhere 0.5 eV. Charges that weren't tried can be lower, as the film itself can trap further carriers. A bond is any contact within 0.45 Å of the covalent radii's sum that no third atom bridges at over 80°. Formation energies have the Fermi level at the method's own valence edge, and exchange atoms with bcc Li. They leave out what the glass itself gained, where undoing the defect shows a gain. If the Li held all the change, its formal valence would be the charge. An atom's spin or share is that in its Voronoi cell.", "charges_tried": ["+1", "0"], "site": "2 of 6", "place_angstrom": [4.33, 5.65, 9.89], "the_host_cells_atoms_by_number_of_bonds_in_r2scan": {"Nb": {"4": 1, "5": 5, "6": 20, "7": 4}, "O": {"2": 50, "3": 23, "4": 2}}, "structure_before_relaxing_made_from_the_r2scan_host": {"lattice_angstrom": [[11.391, -0.51, 0.042], [-0.488, 11.584, 0.526], [0.043, 0.534, 10.915]], "positions_angstrom": {"Nb1": [5.26, 10.96, 2.83], "Nb2": [8.76, 9.0, 11.28], "Nb3": [1.95, 8.01, 8.81], "Nb4": [6.69, 5.4, 1.23], "Nb5": [4.83, 7.76, 6.17], "Nb6": [0.37, 0.76, 4.22], "Nb7": [-0.12, 10.13, 8.88], "Nb8": [10.24, 8.6, 3.94], "Nb9": [6.65, 6.08, 8.39], "Nb10": [3.52, 9.68, 0.13], "Nb11": [10.43, 5.07, 1.25], "Nb12": [1.67, 3.04, 1.54], "Nb13": [6.79, 10.19, 5.58], "Nb14": [8.67, 8.37, 7.57], "Nb15": [6.38, 10.34, 8.86], "Nb16": [2.92, 10.44, 4.98], "Nb17": [6.58, 2.56, 7.84], "Nb18": [9.64, 4.57, 8.52], "Nb19": [7.45, 6.84, 4.54], "Nb20": [3.63, 2.32, 9.85], "Nb21": [2.87, 5.06, 4.37], "Nb22": [8.82, 2.01, 4.93], "Nb23": [0.56, 8.46, 0.79], "Nb24": [5.5, 2.83, 3.35], "Nb25": [8.36, 11.47, 2.32], "Nb26": [11.1, 1.34, 9.71], "Nb27": [10.67, 5.27, 5.07], "Nb28": [3.59, 5.12, 7.64], "Nb29": [3.33, 1.75, 6.16], "Nb30": [3.07, 6.44, 1.17], "O31": [2.12, 3.67, 3.23], "O32": [10.57, 5.36, 3.07], "O33": [6.5, 6.59, 6.31], "O34": [5.41, 2.52, 9.53], "O35": [3.23, 4.17, 9.18], "O36": [8.13, 2.49, 6.68], "O37": [4.93, 9.71, 1.4], "O38": [3.04, 1.72, 8.12], "O39": [1.25, 2.47, 10.36], "O40": [4.11, 1.92, 4.41], "O41": [6.8, 0.62, 8.24], "O42": [-0.38, 12.03, 8.93], "O43": [7.72, 4.2, 8.6], "O44": [3.11, 11.46, 6.59], "O45": [9.39, 8.85, 9.34], "O46": [6.4, 5.88, 10.19], "O47": [10.06, 7.05, 0.84], "O48": [3.05, 3.86, 6.32], "O49": [1.02, 10.76, 4.89], "O50": [2.6, 4.69, 0.88], "O51": [3.16, 7.76, 10.23], "O52": [10.87, 7.31, 5.12], "O53": [7.07, 10.4, 3.59], "O54": [5.46, 1.19, 2.3], "O55": [9.95, 3.49, 4.77], "O56": [3.2, 8.7, 5.53], "O57": [7.1, 2.83, 4.18], "O58": [0.13, 9.07, 2.55], "O59": [0.27, 8.11, 9.55], "O60": [9.91, 10.48, 4.14], "O61": [1.52, 9.55, 7.83], "O62": [5.31, 2.24, 6.65], "O63": [1.63, 9.46, -0.65], "O64": [8.53, 4.79, 1.21], "O65": [10.33, 0.9, 5.34], "O66": [8.23, 8.64, 5.63], "O67": [2.51, 8.48, 1.42], "O68": [8.92, 9.64, 1.8], "O69": [7.43, 10.2, 10.33], "O70": [8.78, 7.67, 3.35], "O71": [0.76, 1.55, 2.6], "O72": [7.28, 0.09, 0.97], "O73": [0.87, 6.56, 0.96], "O74": [1.09, 5.4, 5.1], "O75": [6.99, 8.11, 8.61], "O76": [4.61, 4.4, 3.96], "O77": [5.0, 10.75, 4.81], "O78": [10.25, 2.72, 8.81], "O79": [8.63, 6.44, 7.97], "O80": [8.7, 5.75, 5.27], "O81": [7.81, 10.2, 7.48], "O82": [2.1, 6.42, 7.87], "O83": [5.89, 3.76, 1.67], "O84": [7.66, 0.34, 5.22], "O85": [1.57, 1.62, 5.44], "O86": [11.38, 3.4, 1.16], "O87": [4.6, 9.93, 9.5], "O88": [5.85, 8.23, 4.63], "O89": [6.75, 5.88, 3.15], "O90": [10.29, 5.29, 10.01], "O91": [3.28, 10.69, 3.16], "O92": [3.26, 12.01, 11.03], "O93": [10.66, 4.99, 7.04], "O94": [3.22, 2.21, 0.83], "O95": [5.49, 4.56, 7.73], "O96": [4.72, 6.9, 8.0], "O97": [9.01, 1.27, 3.03], "O98": [2.77, 6.39, 3.11], "O99": [7.49, 7.8, 11.74], "O100": [4.89, 6.36, 1.27], "O101": [3.78, 6.2, 5.74], "O102": [10.0, 0.47, 0.26], "O103": [10.79, 9.83, 10.94], "O104": [10.41, 9.2, 7.25], "O105": [5.49, 9.49, 6.96], "Li106": [4.33, 5.65, 9.89]}}, "gap_in_hse06_ev": 4.24, "gap_in_r2scan_ev": 3.14, "levels": [{"charges": "+1/0", "above_valence_edge_in_hse06_ev": 3.81, "below_conduction_edge_in_hse06_ev": 0.43, "above_valence_edge_in_r2scan_ev": 3.03, "notes_on_hse06": ["Here a carrier lies mainly on the film's atoms beyond the defect's first neighbours at charge 0, in a trap that the film has anyway or that the defect made."]}], "states_in_hse06": [{"charge": "+1", "unpaired_electrons": 0, "lowest_of_the_charges_tried_at_fermi_levels": "below 3.81 eV", "formation_energy_in_r2scan_ev": -5.03, "correction_included_in_hse06_ev": 0.1, "bonds_of_the_added_Li": "O at 1.96, O at 1.96, O at 2.02, O at 2.30 Å", "unpaired_electrons_tried_in_either_method": [0], "starts": {"HSE06": 1, "r²SCAN": 7}, "largest_force_ev_per_angstrom": 0.027, "relaxed_positions_of_atoms_that_moved_over_0.15_angstrom": {"Nb20": [3.54, 2.19, 9.75], "O94": [3.25, 2.34, 0.71], "Li106": [4.42, 4.49, 11.18]}}, {"charge": "0", "unpaired_electrons": 1, "carriers": "some trapped elsewhere in the film", "lowest_of_the_charges_tried_at_fermi_levels": "above 3.81 eV", "formation_energy_in_r2scan_ev": -2.0, "bonds_of_the_added_Li": "O at 1.96, O at 1.99, O at 2.06, O at 2.30, O at 2.34 Å", "atoms_with_most_spin": [{"atom": "Nb14", "spin": 0.7, "from_the_added_atom_angstrom": 6.6, "bonds": "O at 2.00, O at 2.05, O at 2.06, O at 2.06, O at 2.07, O at 2.12, O at 2.48 Å"}], "other_minima": [{"uncorrected_energy_over_this_in_hse06_ev": 0.12, "unpaired_electrons": 1}], "unpaired_electrons_tried_in_either_method": [1], "starts": {"HSE06": 3, "r²SCAN": 13}, "largest_force_ev_per_angstrom": 0.025, "relaxed_positions_of_atoms_that_moved_over_0.15_angstrom": {"Nb4": [6.78, 5.51, 1.31], "Nb7": [-0.26, 10.03, 8.78], "Nb14": [8.48, 8.24, 7.51], "Nb20": [3.51, 2.19, 9.75], "O33": [6.69, 6.87, 6.46], "O34": [5.29, 2.45, 9.46], "O39": [1.27, 2.37, 10.25], "O43": [7.69, 4.0, 8.72], "O46": [6.24, 5.75, 10.28], "O50": [2.73, 4.77, 0.88], "O66": [8.32, 8.72, 5.45], "O79": [8.51, 6.29, 8.19], "O90": [10.24, 5.15, 10.08], "O94": [3.25, 2.35, 0.7], "Li106": [4.47, 4.5, 11.15]}}], "notes_on_the_results": {"warnings": ["A later check found that this learned potential's quench tends to leave Nb₂O₅ too open. We haven't tested how that affects the defects."]}}